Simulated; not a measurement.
{"property": "binding energies and charge levels of a defect pair", "host": "cuprite Cu₂O", "formula": "Cu2O", "space_group": "Pn-3m", "defect": "N on a site of O next to Zn on a site of Cu", "symbol": "N_O–Zn_Cu", "method": "The defects' values and the gaps are calculated by DFT, and not measured. The main ones are the hybrid HSE06's, with r²SCAN's beside them where those were obtained. The program is the DFT code, a plane-wave PAW code, at 420 eV, with one mean-value k-point in each supercell. In every functional the cell is held at r²SCAN's lattice, and the host's sites and the distances between them are r²SCAN's. At each charge r²SCAN relaxed many starts in the small cell (sites, bonds made or broken, spins and random moves), and the best of those in the main cell. HSE06 then relaxed the best few at the charges that might be stable, with further starts where a carrier might settle on one atom. Charged cells have Kumagai and Oba's correction (Phys. Rev. B 89, 195205), by our own code, with the static permittivity. Band edges are the perfect crystal's in the same functional, a hybrid's from a coarse mesh plus r²SCAN's change to a fine one, and they aren't shifted to the measured gap. As a check of the size, r²SCAN's lowest structures were relaxed again in the large cell. There is no spin–orbit coupling, dispersion term or vibrational energy. Each run's spin is collinear and fixed. Open shells with no net spin were tried only on dangling bonds in a covalent crystal, or where some moments had turned over by themselves. Holes on separate anions were mostly tried only with parallel spins, so their net spin is undecided.", "known_error": "Against 60 measured levels of pairs, most of them in Si and none a deep one in an oxide, this method's HSE06 missed by 0.09 eV on average and by at most 0.42, so close levels or spins may be in the wrong order, and 14 of the 60 came out metastable or at or beyond a band's edge. Against 18 measured binding energies HSE06 missed by 0.21 eV on average and by at most 0.74, nearly always binding too strongly. Other functionals' values weren't checked against measurements. Levels in wide-gap oxides and nitrides are probably less sure, since they move with the share of exact exchange. The large cell moved about 95% of r²SCAN's levels and bindings by 0.09 eV or less, though it tends to move a layered host's further. Searching 61 defects again, with three times the random moves, found a lower state in HSE06 for 5 of them, by 0.2 to 0.5 eV, and at 7 of 183 stable charges.", "definitions": "The two parts are nearest neighbours of their kinds of site, and an interstitial lies beside its partner or on an atom beside it. A binding energy is the separate parts' energy less the pair's, so it's positive where they attract. At a fixed charge the parts share it in the cheapest way that their counted states allow, which may leave a hole (h⁺) or an electron (e⁻) to the crystal. At a given Fermi level each has its own stable charge, and electrons come and go at that level. A neutral defect is the lowest of its neutral state and its charged ones with their carriers given to the crystal, at the band's edge or self-trapped. Each charge has the lowest sites, shape and spin that were found for it, so a level may join states on unlike sites. Levels are thermodynamic. Stable charges, structures and unlabelled values are HSE06's. A level at or just beyond an edge is of a localised state, and may lie inside the real gap, above all where HSE06's is too narrow. Another functional's values are for the same charges, from its own valence band, and may lie outside its own gap. They're left out where no such state was obtained in it, or its lowest isn't counted. A state isn't counted if a carrier has over 30% of its weight spread on the far half of the atoms, so shallow, hydrogen-like levels are missing, and such a donor or acceptor shows as charged across the gap. Nor is one in which the host breaks down at an extreme charge, by joining its anions with more holes than the parts bring or by further atoms leaving their sites, though most that have a milder charge's shape do count, as do most pairs with v_O at +2. Such states weren't searched in full. A state's energy is its cell's less the perfect cell's, with its electrons exchanged at the valence band's top and no reservoir for its atoms. Its nearest atoms are in Å from its middle. An atom's moment is the spin in its share of the cell, which can be a neighbour's dangling bond's. A small v is a vacancy.", "notes_with_values_in_HSE06_unless_they_name_another_method": [], "band_gap_eV": {"HSE06": 2.03, "r2SCAN": 0.79}, "binding_energies": {"at_fixed_charge": [{"reaction": "N_O(-1) + Zn_Cu(+1) → N_O–Zn_Cu(0)", "binding_eV": {"HSE06": 0.93, "r2SCAN": 0.76, "r2SCAN_in_the_large_cell": 0.77}}], "by_fermi_level_in_HSE06": [{"fermi_level": "the valence band's top", "reaction": "N_O(+1) + Zn_Cu(+1) + 2 e⁻ → N_O–Zn_Cu(0)", "binding_eV": {"HSE06": 0.27}}, {"fermi_level": "mid-gap", "reaction": "N_O(-1) + Zn_Cu(+1) → N_O–Zn_Cu(0)", "binding_eV": {"HSE06": 0.93}}, {"fermi_level": "the conduction band's bottom", "reaction": "N_O(-1) + Zn_Cu(-1) → N_O–Zn_Cu(0) + 2 e⁻", "binding_eV": {"HSE06": 0.26}}], "between_neutral_defects_in_HSE06": {"binding_eV": {"HSE06": 1.69}, "with_their_carriers_in_the_crystal": []}, "further_apart_in_r2SCAN": {"charge": 0, "about": "Some pairings beyond nearest neighbours, on the nearest pair's kinds of site, each relaxed once at its spin, with no search. A negative energy means that it's bound more strongly.", "pairings": [{"sites_apart_Å": 3.52, "energy_above_the_nearest_pair_eV": {"r2SCAN": -0.08}}]}}, "stable_charges_in_HSE06": [0], "charge_transition_levels": [], "parts_alone": {"N_O": {"stable_charges_in_HSE06": [1, 0, -1], "charge_transition_levels": [{"transition": "(+1/0)", "above_valence_band_eV": {"HSE06": 0.04}, "below_conduction_band_in_HSE06_eV": 1.99}, {"transition": "(0/-1)", "above_valence_band_eV": {"HSE06": 0.62, "r2SCAN": 0.25, "r2SCAN_in_the_large_cell": 0.23}, "below_conduction_band_in_HSE06_eV": 1.41}]}, "Zn_Cu": {"stable_charges_in_HSE06": [1, 0, -1], "charge_transition_levels": [{"transition": "(+1/0)", "above_valence_band_eV": {"HSE06": 1.38, "r2SCAN": 0.5, "r2SCAN_in_the_large_cell": 0.51}, "below_conduction_band_in_HSE06_eV": 0.65}, {"transition": "(0/-1)", "above_valence_band_eV": {"HSE06": 2.01, "r2SCAN": 0.98, "r2SCAN_in_the_large_cell": 0.94}, "below_conduction_band_in_HSE06_eV": 0.02}]}}, "states": [{"method": "HSE06", "charge": 1, "stable_for_fermi_levels_eV": null, "net_spin_μB": 1, "structure": "One O lies between the sites, with 3 Cu at 1.90 to 1.97 Å and 1 Zn at 1.92 Å. One N lies 0.34 Å from a 4-fold site of O, with 4 Cu at 1.80 to 1.84 Å. One Zn lies 0.37 Å from a 2-fold site of Cu, with 2 O at 1.92 to 1.96 Å and 2 Cu at 2.54 to 2.55 Å. A 4-fold site of O is empty, 2.03 Å from the O, 4.59 Å from the N and 1.51 Å from the Zn. Of the host's other atoms, these have drawn together: Cu–Cu from 3.00 to 2.41 Å. Its largest moments, in μB, are 0.50 on Cu, 0.49 on Cu, -0.36 on Cu and 0.21 on N. With opposed moments it may be a broken-symmetry stand-in, in which case the true spin state and the gaps to other spins may differ.", "energy_eV": {"HSE06": 3490.104}, "of_which_Kumagai_Oba_correction_eV": 0.153}, {"method": "HSE06", "charge": 0, "stable_for_fermi_levels_eV": [0.0, 2.03], "net_spin_μB": 0, "structure": "One N lies on a 4-fold site of O, with 1 Zn at 1.81 Å and 3 Cu at 1.82 Å. One Zn lies on a 2-fold site of Cu, with 1 N at 1.81 Å and 1 O at 1.84 Å. Those two atoms are 1.81 Å apart.", "energy_eV": {"HSE06": 3488.296}, "of_which_Kumagai_Oba_correction_eV": 0, "nearest_atoms": ["N 0.53 0.53 -0.52", "Zn -0.53 -0.53 0.52", "Cu -0.54 1.57 -1.57", "Cu 1.57 -0.54 -1.57", "Cu 1.57 1.57 0.54", "O -1.58 -1.59 1.59"]}], "search": {"charges_tried": [-2, -1, 0, 1, 2], "r2SCAN_relaxations_in_the_small_cell": 267, "r2SCAN_relaxations_in_the_main_cell": 22, "HSE06_relaxations": 5}, "host_crystal": {"lattice": "relaxed in r²SCAN", "primitive_cell_Å": ["4.2457 0.0000 0.0000", "0.0000 4.2457 0.0000", "0.0000 0.0000 4.2457"], "atoms_Å": ["Cu 0.0000 0.0000 0.0000", "Cu 0.0000 2.1228 2.1228", "Cu 2.1228 2.1228 0.0000", "Cu 2.1228 0.0000 2.1228", "O 1.0614 1.0614 1.0614", "O 3.1842 3.1842 3.1842"], "static_permittivity_in_r2SCAN_xx_yy_zz": [9.2, 9.2, 9.2], "supercells": {"small": {"atoms": 72, "nearest_image_Å": 10.4}, "main": {"atoms": 120, "nearest_image_Å": 12.7, "matrix": [[-2, 1, 2], [2, -2, 1], [2, 1, 2]], "k_point": [0.23, -0.23, 0.25]}, "large": {"atoms": 240, "nearest_image_Å": 15.9}}}, "run_times": ["search of many r²SCAN relaxations, four at a time, in the small cell, 8 runs (72 atoms): 1,042 to 2,060 s each on 16 vCPUs (AMD EPYC, Intel Xeon).", "r²SCAN relaxation, in the main cell, 24 runs: 57 to 213 s each on 8 vCPUs (AMD EPYC, Intel Xeon).", "HSE06 band edges, in the primitive cell (6 atoms): 10 s on 32 vCPUs (AMD EPYC).", "r²SCAN band edges, in the primitive cell, 2 runs (6 atoms): 4 to 7 s each on 32 vCPUs (AMD EPYC).", "HSE06 relaxation, in the main cell, 6 runs: 5 to 16 s each on one H100.", "r²SCAN relaxation, in the large cell, 2 runs: 5 to 6 s each on one H100."]}